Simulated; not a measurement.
{"formula": "Mg(NO3)2", "space_group": "Pa-3", "property": "refractive index and optical absorption", "method": {"name": "r²SCAN by independent particles, moved to HSE06's gap, without excitons, local fields, phonons or spin–orbit coupling", "program": "dft", "known_error": "In our tests on 54 crystals with direct gaps over 1.2 eV, it missed the refractive index measured below the gap by 3% on average, while Abbe numbers were about a quarter too high, and absorption near the edge was often only half the measured."}, "notes": ["The nitrate ion also absorbs light near 4.1 eV, by an excitation within the ion, which a band gap leaves out (in water at 303 nm: Holliman et al., 2017, Sci. Rep. 7, 11105).", "The remaining notes are on the crystal's structure and ground state.", "The gap in r²SCAN is typically 20 to 30% too narrow, by our tests."], "values": {"refractive_index_at_long_wavelengths": 1.6, "electronic_permittivity": 2.57, "refractive_index_at_589_nm": 1.63, "abbe_number": 39, "onset_of_direct_absorption_at_1_per_μm_eV": 5.95, "onset_above_band_gap_eV": 0.0, "onset_of_direct_absorption_at_10_per_μm_eV": 6.88, "direct_absorption_at_589_nm_per_μm": 0, "efficiency_of_an_ideal_solar_cell_0.5_μm_thick_by_direct_absorption_percent": 0.0}, "structure": {"cell": {"a": 7.552}, "sites": [["Mg", "4a", 0, 0, 0], ["N", "8c", 0.3227, 0.3227, 0.3227], ["O", "24d", 0.0617, 0.705, 0.3243]], "relaxed_in": "r²SCAN", "starting_structure": "a calculated one from the Materials Project"}, "ground_state": {"method": "r²SCAN", "program": "dft", "energy_above_hull_meV_per_atom": 0, "magnetic_order": "none"}, "notes_on_the_results": {"notes": ["Every transition is moved up by 1.53 eV, which makes the least direct gap 5.95 eV, as in HSE06. That is also its band gap.", "The transition across r²SCAN's least direct gap, at X, is forbidden or nearly so: its Kane energy 2|p|²/m is under 0.01 eV. The first transition at that point whose mean Kane energy is 1 eV or more lies 1.02 eV higher.", "Up to 13 eV, the mean ε₂, smoothed, has peaks of 0.40 at 6.1 eV, 11 at 7.2 eV, 1.3 at 8.0 eV and 1.1 at 12.7 eV.", "The onsets share the error of HSE06's gap. In our tests on crystals other than halides to which it gave 4 to 6 eV, HSE06 missed 14 measured band gaps by 0.4 eV on average, nearly always too narrow, and 28 edges of absorption by as much, either way.", "The remaining notes are on the crystal's structure and ground state.", "An estimate puts this formula's other structure higher. It rests on a stored DFT result in the DFT code's r²SCAN+rVV10, shifted by a fit to the scale of the DFT code's r²SCAN. Only the shift depends on a structure that a learned potential relaxed."]}, "run_times": {"this_property": ["HSE06 single point with band energies (36 atoms, 3×3×3 k-mesh, bands at 3 k-points): 59 s on 16 vCPUs (AMD EPYC).", "r²SCAN single point with independent-particle optics, 2 runs (36 atoms, 54 k-points): 28 s (1 k-point for the optics, 59 empty bands) and 6.8 min (98 empty bands) on 4 vCPUs (AMD EPYC).", "Together these used 45 vCPU-minutes."]}}